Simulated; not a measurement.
{"formula": "Sc5Au4Ga", "space_group": "P4/mmm", "property": "orbital make-up of the electronic states", "method": {"name": "r²SCAN, with Löwdin's projections of the states", "program": "our DFT code", "known_error": "In our tests on 61 crystals, our DFT code and VASP agreed within 0.05 eV on a centre and 1 point on a share nine times in ten, but another choice of orbitals often changes a share by 10 to 60% of itself, and typically moves a centre by 0.1 eV, or by 0.3 for an early metal's d and 0.7 for a metal's p."}, "notes": ["Our DFT code projects the states on free atoms' orbitals, made orthogonal by Löwdin's method, and our own script averages over energy, so counts and shares are approximate.", "A shell's centre is the mean energy of the middle 80% of its filled states, over all its element's atoms, and its marks are the means around their 10% and 90% points. Its count includes its share of the bonds, so a formally empty shell has one too.", "Energies are from the Fermi level, and states are counted down to −12 eV, or −17 for Sc 3d, Ga 4s and Ga 4p. A shell may have gaps between its marks, so its centre is a mean and needn't be a level. Weight in a distant band can pull a mark far out, and the centre too.", "Densities of states are of both spins, and are converged to about 5%, except beside narrow peaks and in dips. Those at the Fermi level are averaged over about 0.1 eV, so beside a steep edge they take in its tail.", "The rest of the states lies in shells that aren't named, such as most elements' outer s, or in no orbital, as between the atoms. Most metals' empty p shells aren't projected on, so their neighbours' counts and shares take in part of that weight.", "The d shell of Sc is wide enough to take in part of the neighbours' states, so its weight in the filled states and at the Fermi level can be too high.", "These states are calculated without spin–orbit coupling, which would split Au 5d."], "structure": {"cell": {"a": 3.371, "c": 16.947}, "sites": [["Sc", "1a", 0, 0, 0], ["Sc", "2g", 0, 0, 0.2011], ["Sc", "2g", 0, 0, 0.4015], ["Au", "2h", 0.5, 0.5, 0.0991], ["Au", "2h", 0.5, 0.5, 0.3044], ["Ga", "1d", 0.5, 0.5, 0.5]], "relaxed_in": "r²SCAN", "starting_structure": "a calculated one from the Alexandria database"}, "values": {"filled_shells": {"Sc 3d": {"electrons_per_atom": 1.9, "centre_eV": -2.37, "lower_mark_eV": -5.9, "upper_mark_eV": -0.3}, "Au 5d": {"electrons_per_atom": 9.6, "centre_eV": -5.23, "lower_mark_eV": -6.0, "upper_mark_eV": -4.1}, "Ga 4s": {"electrons_per_atom": 1.3, "centre_eV": -6.64, "lower_mark_eV": -8.5, "upper_mark_eV": -3.3}, "Ga 4p": {"electrons_per_atom": 2.6, "centre_eV": -2.56, "lower_mark_eV": -6.1, "upper_mark_eV": -0.7}}, "states_at_the_fermi_level_per_eV_per_atom": 0.58, "mean_states_per_eV_per_atom_in_ranges_from_the_fermi_level": {"−1.5 to 0 eV": 0.55, "−0.3 to 0 eV": 0.6, "0 to 0.3 eV": 0.67, "0 to 1.5 eV": 1.13}, "shares_at_the_fermi_level_percent": {"Sc 3d": 65, "Au 5d": 7, "Ga 4p": 4, "the rest": 24}, "states_at_the_fermi_level_per_eV_per_atom_of_its_element": {"Sc 3d": 0.76, "Au 5d": 0.094, "Ga 4s": 0.025, "Ga 4p": 0.26}}, "ground_state": {"method": "r²SCAN", "program": "our DFT code", "energy_above_hull_meV_per_atom": 9, "magnetic_order": "none"}, "notes_on_the_results": {"notes": ["Within 1.5 eV of the Fermi level the density of states, per eV and atom and averaged over about 0.1 eV, is highest (1.48) at +0.60 eV. Within 1.5 eV of the Fermi level it is lowest (0.49) at the lower end of that range."]}, "run_times": {"this_property": ["Our DFT code, r²SCAN single point with density of states (10 atoms, 363 k-points, 1,444-point k-mesh for the density of states): 21 s on 16 vCPUs (AMD EPYC)."]}}